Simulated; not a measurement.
{"formula": "Bi4VTe7", "space_group": "P-3m1", "property": "Bader charges", "method": {"name": "r²SCAN+rVV10, with Bader's analysis of the density", "program": "our DFT code", "known_error": "In our tests on over 100 crystals, our DFT code's and VASP's mean charges of an element differed by 0.01 e in the median, and by about 0.3 e at most, in perchlorates, where our DFT code's match a calculation with all the electrons."}, "notes": ["Sites are numbered by element in the order of the structure's list, and are given only where an element's atoms differ by 0.05 e or more.", "A Bader charge is not an oxidation state: in a salt it's usually smaller, and in an alloy it also counts how the atoms share the space.", "Our own script averages the atoms' charges, and gives any maximum of the density on a bond between two like atoms of a non-metal or metalloid to those atoms.", "The values leave out spin–orbit coupling.", "The remaining notes are on the crystal's structure and ground state.", "Without spin–orbit coupling, the gap in r²SCAN+rVV10 of a compound of Pb, Bi or Po can be far wider than the real one, as it is in PbTe and Bi₂Te₃.", "With spin–orbit coupling a gap in r²SCAN+rVV10 is usually too narrow, so it needn't be nearer the real one than the gap without.", "r²SCAN+rVV10 can choose the wrong magnetic order, or give one to a crystal that really has none."], "caution": "The crystal's structure or ground state is in some doubt; see the notes after the results.", "values": {"mean_charges_e": {"Bi": 0.78, "V": 1.05, "Te": -0.6}, "charges_of_unlike_sites_e": {"Te1": -0.67, "Te2": -0.43, "Te3": -0.44, "Te4": -0.89}, "mean_basin_volumes_Å3": {"Bi": 26.9, "V": 14.4, "Te": 39.1}}, "structure": {"cell": {"a": 4.337, "c": 24.311}, "sites": [["Bi", "2d", "1/3", "2/3", 0.1478], ["Bi", "2d", "1/3", "2/3", 0.4151], ["V", "1a", 0, 0, 0], ["Te", "1b", 0, 0, 0.5], ["Te", "2c", 0, 0, 0.2185], ["Te", "2d", "1/3", "2/3", 0.6564], ["Te", "2d", "1/3", "2/3", 0.9401]], "relaxed_in": "r²SCAN+rVV10", "starting_structure": "a calculated one from the Open Quantum Materials Database"}, "ground_state": {"method": "r²SCAN+rVV10", "program": "our DFT code", "energy_above_hull_meV_per_atom": 23, "magnetic_order": "ferromagnetic", "kind_of_order_is_decided_in_this_method": false}, "notes_on_the_results": {"notes": ["The remaining notes are on the crystal's structure and ground state.", "The magnetic order is undecided, since the lowest states are too close to rank with confidence."]}, "run_times": {"this_property": ["Our DFT code, r²SCAN+rVV10 single point with Bader charges (12 atoms, 162 k-points, spin-polarised): 35 s on 16 vCPUs (AMD EPYC)."]}}